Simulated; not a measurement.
{"formula": "Co2C", "space_group": "Pnnm", "property": "magnetic moments under pressure", "method": {"name": "r²SCAN, from cells of slightly less and more volume with the shape and atoms relaxed, at 0 K", "program": "dft", "known_error": "In our tests of r²SCAN on three strongly magnetic metals, the net moment's fall with pressure was within 12% of the measured one in two of them, but three times too small in YFe₂, and in 29 crystals whose d ln m/d ln V was 1 or more, another meta-GGA found no magnetic order in half, and typically differed by a factor of two in the rest."}, "notes": ["The remaining notes are on the crystal's structure and ground state.", "r²SCAN puts the magnetic metals Cr, Fe and Co too low in energy beside many of their compounds, so one that has been made can seem unstable, most of all where that element is among its competing phases.", "r²SCAN can give a metal moments that are too large, or that the real one lacks, and can choose the wrong order."], "structure": {"cell": {"a": 4.293, "b": 4.41, "c": 2.855}, "sites": [["Co", "4g", 0.2591, 0.3469, 0], ["C", "2a", 0, 0, 0]], "relaxed_in": "r²SCAN", "starting_structure": "a measured one from the Crystallography Open Database"}, "values": {"log_moment_slope_with_log_volume": 3.28, "hydrostatic_bulk_modulus_GPa": 244}, "ground_state": {"method": "r²SCAN", "program": "dft", "energy_above_hull_meV_per_atom": 251, "magnetic_order": "antiferromagnetic"}, "notes_on_the_results": {"notes": ["With 2% less and more volume (steps of 0.02 in ln V), and the shape and atoms relaxed, in the same magnetic order, the pressure changes by +5.12 and −4.64 GPa, which is a bulk modulus of 244 GPa. Each 1% of volume changes a by 0.30%, b by 0.42% and c by 0.28%.", "The integral of the spin density's size, which is 0.53 μB per atom, changes by −6.61% when squeezed and by +6.52% when stretched, so d ln m/d ln V is 3.28."]}, "run_times": {"this_property": ["r²SCAN relaxation in a fixed cell, 6 runs (6 atoms, 1,536 k-points, spin-polarised): from 65 s (3 steps) to 1.8 min (2 steps) on 16 vCPUs, summing to 8.8 min."]}}